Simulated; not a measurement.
{"formula": "CaAu3Ga2", "space_group": "P6_3/mmc", "property": "Mössbauer parameters", "of": {"nucleus": "197Au"}, "method": {"name": "r²SCAN", "program": "dft", "known_error": "Those of linear gold(I) were 11 to 38% too small, and those of square-planar gold(III) up to 1.9 mm/s off, most of all where the measured one is near zero."}, "notes": ["Spin–orbit coupling is left out, which can move the gradients at and beside Au. In our tests it moved some heavy elements' by next to nothing, and Bi's in Bi₂Se₃ by over half.", "The line was fitted to shifts from −1.47 to +2.45 mm/s, so one outside that range may be further off."], "caution": "Some of these results are doubtful; see the notes after them.", "values": {"sites": {"Au1": {"isomer_shift_mm_per_s": null, "quadrupole_splitting_mm_per_s": 0.5, "Vzz_1e21_V_per_m2": 4.75, "asymmetry": 0, "Vzz_axis": "along c"}, "Au2": {"isomer_shift_mm_per_s": null, "quadrupole_splitting_mm_per_s": 1.57, "Vzz_1e21_V_per_m2": 14.8, "asymmetry": 0, "Vzz_axis": "along c (towards a neighbouring Ga)"}}}, "structure": {"cell": {"a": 4.488, "c": 13.338}, "sites": [["Ca", "2b", 0, 0, 0.25], ["Au", "2a", 0, 0, 0], ["Au", "4f", "1/3", "2/3", 0.1117], ["Ga", "4f", "1/3", "2/3", 0.6011]], "relaxed_in": "r²SCAN", "starting_structure": "a calculated one from the Alexandria database"}, "ground_state": {"method": "r²SCAN", "program": "dft", "energy_above_hull_meV_per_atom": 52, "magnetic_order": "none"}, "notes_on_the_results": {"notes": ["The parameters are for atoms at rest. Velocities are for the γ ray of 77.3 keV. The splitting has the sign of eQVzz, for the ground level's tabulated quadrupole moment Q of +547 mb (Stone, IAEA, INDC(NDS)-0833, 2021). A site's number counts its element's sites in the structure's order.", "At Au1 the isomer shift comes out as +0.76 mm/s.", "At Au1, a coarser mesh of k-points changes the quadrupole splitting by 0.10 mm/s.", "At Au2 the isomer shift comes out as +4.28 mm/s.", "At Au2, a coarser mesh of k-points changes the quadrupole splitting by 0.12 mm/s.", "By Löwdin's projections in the DFT code, Au1's d orbitals hold 9.67 electrons, and dxy + dx²−y² − (dxz + dyz)/2 − dz² is −0.01, with z along the axis of Vzz; Au2's d orbitals hold 9.61 electrons, and dxy + dx²−y² − (dxz + dyz)/2 − dz² is −0.04, with z along the axis of Vzz. These counts move charge from anions to cations, so they compare only between sites with like neighbours, and to about 0.03 electron. A positive imbalance makes Vzz more positive, but uneven p orbitals, which aren't counted, often outweigh it.", "The isomer shift is against a source in Pt, from the density at the nucleus by a straight line that is fitted to the measured shifts of 12 sites. It misses those by nearly a fifth of their range, so the shift isn't given as a value."]}, "run_times": {"this_property": ["r²SCAN single point with electric field gradients (12 atoms, 980 k-points): 40 s on 4 vCPUs (Intel Xeon).", "r²SCAN single point with electric field gradients on a coarser k-mesh as a check (12 atoms, 484 k-points): 43 s on 4 vCPUs (Intel Xeon).", "r²SCAN single point (12 atoms, 484 k-points): 41 s on 4 vCPUs (Intel Xeon).", "Together these used 8.3 vCPU-minutes."]}}